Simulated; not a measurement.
{"formula": "ScPt2Cu", "space_group": "P4/mmm", "property": "relaxed structure and formation energy", "method": {"name": "r²SCAN", "program": "our DFT code", "known_error": "On alloys and other crystals with few anions or none in our tests, it missed measured formation enthalpies by 0.05 eV per atom and volumes by 1.5% on average. Its competing phases and elements may have used one too. Put on one zero, their energies agreed within 0.13 meV per atom in nine of ten, but about one magnetic run in fifty ended in another state."}, "notes": ["A learned potential took the relaxation's first steps, and DFT finished it. No distortion of lower symmetry was looked for, except any that an order of spins or orbitals brings, so the crystal may be unstable against one.", "The values with spin–orbit coupling rest on a further run, with no atom moved. All the others leave it out. In our tests on six compounds, our DFT code and VASP differed by 0.01 eV per atom on average in the coupling's effect on the formation energy.", "The hull is built from a list of measured and predicted phases of these elements, in the same method. Most of those were relaxed by a learned potential and then loosely by DFT, which in a few left the potential's cell as it was.", "In our tests the cohesive energies of 22 transition metals missed by 0.4 eV per atom on average, and a compound carries its elements' errors in proportion.", "The states at the Fermi level are averaged over about 0.1 eV.", "The formation energy is relative to hcp Sc (ferromagnetic in r²SCAN, unlike the real metal; the moments lower it by about 40 meV per atom), fcc Pt and fcc Cu."], "structure": {"cell": {"a": 4.022, "c": 3.724}, "sites": [["Sc", "1a", 0, 0, 0], ["Pt", "2e", 0, 0.5, 0.5], ["Cu", "1c", 0.5, 0.5, 0]], "relaxed_in": "r²SCAN", "before_relaxation": {"source": "a calculated one from the Open Quantum Materials Database", "space_group": "P4/mmm", "cell": {"a": 4.043, "c": 3.747}, "sites": [["Sc", "1a", 0, 0, 0], ["Pt", "2e", 0, 0.5, 0.5], ["Cu", "1c", 0.5, 0.5, 0]]}}, "values": {"formation_energy_eV_per_atom": -0.954, "energy_above_hull_meV_per_atom": 0, "cohesive_energy_eV_per_atom": 5.77, "band_gap_eV": 0.0, "states_at_fermi_level_per_eV_per_atom": 0.16, "unenhanced_sommerfeld_coefficient_mJ_per_K2_per_mol_of_atoms": 0.38, "density_g_per_cm3": 13.75, "volume_Å3_per_atom": 15.06, "magnetic_order": "none", "formation_energy_with_spin_orbit_eV_per_atom": -0.929, "band_gap_with_spin_orbit_eV": 0.0, "states_at_fermi_level_with_spin_orbit_per_eV_per_atom": 0.17, "dimensions_of_bonding": 3, "is_polar": false, "nearest_neighbours_Å": {"Pt–Cu": 2.74, "Sc–Pt": 2.74}, "neighbours": {"Sc": "8 Pt at 2.74 Å and 4 Cu at 2.84 Å [cuboctahedron]", "Pt": "4 Sc at 2.74 Å, 4 Cu at 2.74 Å and 4 Pt at 2.84 Å [cuboctahedron]", "Cu": "8 Pt at 2.74 Å and 4 Sc at 2.84 Å [cuboctahedron]"}, "shortest_distances_of_other_pairs_Å": {"Sc–Sc": 3.72, "Cu–Cu": 3.72}, "lowest_mixture_of_other_formulas": [{"formula": "ScPt2", "space_group": "I4_1/amd", "share_of_atoms": 0.75, "formation_energy_eV_per_atom": -1.218, "structure_is_from": "Alexandria"}, {"formula": "Cu", "share_of_atoms": 0.25}], "energy_above_that_mixture_meV_per_atom": -41}, "notes_on_the_results": {"notes": ["Learned potentials relaxed some other structures of this formula and put them higher, and DFT didn't calculate them. The nearest is in space group Fm-3m, and is estimated to lie about 130 meV per atom higher.", "The relaxed crystal is itself among the listed phases, one from OQMD.", "No lower state came from starting with parallel spins.", "Its electrons could fill whole bands, but these overlap the next by at least 1.82 eV."]}, "run_times": {"relaxation_and_ground_state": ["The learned potential PET-MAD, first guess at the structure, which DFT may not use (4 atoms): 14 s on 4 vCPUs (AMD EPYC).", "Our DFT code, r²SCAN single point, 4 runs (4 atoms): from 5 s to 8 s (both of those: 504 k-points, spin-polarised, light settings) on 4 vCPUs (AMD EPYC), summing to 26 s.", "Our DFT code, r²SCAN relaxation (4 atoms, 588 k-points, 5 steps): 12 s on 4 vCPUs (AMD EPYC).", "Our DFT code, r²SCAN relaxation (4 atoms, 3,528 k-points, 5 steps): 13 s on 16 vCPUs (AMD EPYC).", "Our DFT code, r²SCAN single point with band energies (4 atoms, 686 k-points, bands at 326 k-points): 11 s on 4 vCPUs (AMD EPYC).", "Our DFT code, r²SCAN single point with density of states (4 atoms, 2,304 k-points): 13 s on 4 vCPUs (AMD EPYC).", "Our DFT code, r²SCAN+SOC single point with density of states (4 atoms, 2,304 k-points): 10 s on 16 vCPUs (AMD EPYC).", "Together these used 11 vCPU-minutes."]}}